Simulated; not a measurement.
{"formula": "Cu2CoSnS4", "space_group": "I-42m", "property": "relaxed structure and ground state", "method": {"name": "BEEF-vdW", "program": "VASP 6.6.1", "in_general": "The crystal is relaxed with density functional theory in VASP, a plane-wave PAW code, using BEEF-vdW, a nonlocal van der Waals functional that was trained on molecules, solids and surfaces, with spin. DFT starts from a learned potential's guess (PET-MAD or PET-OMat) where that lies near the starting structure, and from the starting structure too where the guess goes far. A few collinear magnetic orders are tried wherever a moment survives, and the relaxation keeps the starting symmetry unless such an order lowers it. All this is at 0 K, for perfectly ordered crystals, without zero-point energy, spin–orbit coupling or a Hubbard U. VASP gives the energies, forces and stresses, and our own optimiser moves the atoms and the cell, with the stress corrected for the finite cutoff."}, "caution": "Some of these results are doubtful; see the notes after them.", "values": {"volume_Å3_per_atom": 20.23, "density_g_per_cm3": 4.44, "formation_energy_eV_per_atom": -0.337, "band_gap_eV": 0.32, "least_direct_gap_eV": 0.32, "magnetic_order": "antiferromagnetic", "net_spin_moment_μB_per_formula_unit": 0.0, "largest_atomic_spin_moment_μB": 2.09}, "structure": {"cell": {"a": 5.456, "c": 10.871}, "sites": [["Cu", "4d", 0, 0.5, 0.25], ["Co", "2a", 0, 0, 0], ["Sn", "2b", 0, 0, 0.5], ["S", "8i", 0.234, 0.234, 0.1301]], "relaxed_in": "BEEF-vdW", "starting_structure": "a measured one from the Crystallography Open Database", "before_relaxation": {"space_group": "I-42m", "cell": {"a": 5.396, "c": 10.789}, "sites": [["Cu", "4d", 0, 0.5, 0.25], ["Co", "2a", 0, 0, 0], ["Sn", "2b", 0, 0, 0.5], ["S", "8i", 0.2421, 0.2421, 0.1332]]}}, "measured": ["Measured at an unlisted temperature: a = 5.396 Å and c = 10.789 Å (Gulay et al., Journal of Alloys and Compounds 377, 306, 2004; COD 1533607). The relaxed volume is 3.0% larger. In the measured cell, the relaxed fractional coordinates put every atom within 0.07 Å of its measured place. One Co atom's 4 nearest S in the measured crystal lie at a mean of 2.34 Å, and in the relaxed one the same atoms lie at a mean of 2.29 Å. Either the calculation or the measurement may be at fault, since published coordinates are often much less sure than the cell."], "notes_on_the_results": {"notes": ["Relaxed Cu₂CoSnS₄: space group I-42m, 8 atoms in the primitive cell, 20.23 Å³ per atom, 4.44 g/cm³", "Neighbours: Cu has 4 S at 2.33 Å [CuS₄ tetrahedron]. Co has 4 S at 2.29 Å [CoS₄ tetrahedron, angles 104 to 112°]. Sn has 4 S at 2.49 Å [SnS₄ tetrahedron]. S has 1 Co at 2.29 Å, 2 Cu at 2.33 Å and 1 Sn at 2.49 Å. The shortest Cu–Co distance is 3.85 Å, Cu–Sn 3.85 Å, Cu–Cu 3.86 Å and Co–Sn 3.86 Å.", "Formation energy: −0.337 eV per atom, from fcc Cu (space group Fm-3m), ferromagnetic hcp Co (space group P6_3/mmc), grey Sn (space group Fd-3m) and orthorhombic S₈ (space group Fddd).", "Magnetism: antiferromagnetic, with no net moment. Spins are opposed in half of the Co–Co pairs at 5.46 Å and in half at 6.67 Å. The spins form alternating (101) layers, 4.9 Å apart. The moments within atomic spheres, whose radii are about 0.4 of each atom's shortest bond and so grow with it, are Cu ±0.04, Co ±2.09, S ±0.05 μB.", "This is the lowest state found from five collinear starts. On the structure relaxed from parallel spins, rougher runs with fewer k-points give the states these energies in meV per Co, by the share of Co–Co pairs that are opposed: this order (half at 5.46 Å and half at 6.67 Å), −44; none at 5.46 Å and all at 6.67 Å, −34; all at 5.46 Å and half at 6.67 Å, −24; parallel, 0. With each relaxed and with the full k-points, this state lies 41 meV per Co below parallel spins. The list leaves out the state without moments, which lies at +818. In the list, the states at −34, −24 and 0 are metals.", "By our own fit to the orders' energies, the couplings compete. So a non-collinear order, which this search leaves out, may be lower.", "Band gap (BEEF-vdW): 0.32 eV, direct. That is in the zone of the magnetic cell, which is twice as large as the crystal's primitive cell and folds its bands."], "on_the_method": {"caveats": ["By our own fit to the orders' energies, the couplings compete. So a non-collinear order, which this search leaves out, may be lower."]}}, "run_times": {"this_calculation": ["VASP, BEEF-vdW single point, 5 runs (8 atoms): from 43 s (147 k-points, light settings) to 2.8 min (288 k-points, spin-polarised) on 16 vCPUs, summing to 7.7 min.", "VASP, BEEF-vdW single point, 6 runs (16 atoms, spin-polarised): from 1.8 min (64 k-points, light settings) to 6.7 min (144 k-points) on 32 vCPUs, summing to 22 min.", "The learned potential PET-OMat, finite-difference Hessian to precondition DFT's relaxation, 3 runs: from 11 s (8 atoms) to 13 s (16 atoms) on 4 vCPUs (AMD EPYC), summing to 37 s.", "VASP, BEEF-vdW relaxation (8 atoms, 147 k-points, spin-polarised, 5 steps): 8.2 min on 16 vCPUs (AMD EPYC).", "VASP, BEEF-vdW relaxation, 2 runs (16 atoms, spin-polarised, 3 steps): 6.1 min (30 k-points) and 9.9 min (64 k-points) on 32 vCPUs.", "VASP, BEEF-vdW single point with band energies (16 atoms, 144 k-points, bands at 200 k-points, spin-polarised): 16 min on 32 vCPUs (Intel Xeon).", "Together these used 33 vCPU-hours."]}}